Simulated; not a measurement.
{"formula": "AgBi3O2(PO4)2", "space_group": "P1", "property": "point defect", "of": {"defect": "Bi on Ag's site"}, "method": {"name": "DD-RSH-CAM supercell at one k-point, with the atoms held where r²SCAN left them after a search in PBEsol, and corrected for its size", "program": "VASP 6.6.1, with our DFT code for the band gap and the permittivities, and pydefect 0.10.1 for the correction"}, "notes": ["Charges from +4 to +2 were calculated, in a supercell of 80 atoms whose images lie 10.8 Å apart. There, at one mean-value k-point, away from Γ, VASP relaxed ten defect structures with PBEsol, and then, with r²SCAN, the best at each charge that the defect held. A relaxation stops, often at its first step in the second functional, once it is predicted to gain under 4 meV more in the first or 8 meV in the second, and that gain is counted. One that runs out of steps may have up to 50 meV left. The size correction (after Kumagai and Oba) uses a static permittivity of 17 to 32 by axis.", "Only the nearest neighbours are listed, so longer bonds may be left out.", "In our tests on nine oxides of Zn, Cd or main-group metals, DD-RSH-CAM's gap was always wider than the measured one, by 0.7 eV on average. So this gap may be too wide, and levels may lie nearer one edge or both than is given.", "The remaining notes are on the crystal's structure and ground state.", "r²SCAN puts Cu's and Ag's filled d levels too high, so such a compound's gap is typically 0.8 to 1.5 eV too narrow, and can close.", "With spin–orbit coupling a gap in r²SCAN is usually too narrow, so it needn't be nearer the real one than the gap without."], "caution": "Some of these results are doubtful; see the notes after them.", "values": {"host_band_gap_eV": 5.06, "stable_charges": [2, 1, 0], "further_charges_may_be_stable": true, "transition_levels": [{"charges": "+2/+1", "above_valence_band_eV": 4.01, "below_conduction_band_eV": 1.05}, {"charges": "+1/0", "above_valence_band_eV": null, "below_conduction_band_eV": null}]}, "structure": {"cell": {"a": 5.673, "b": 6.636, "c": 6.885, "alpha": 105.64, "beta": 109.56, "gamma": 99.34}, "sites": [["Ag", "1a", 0, 0, 0], ["Bi", "1a", 0.18, 0.5857, 0.072], ["Bi", "1a", 0.4304, 0.1922, 0.7336], ["Bi", "1a", 0.7499, 0.4104, 0.327], ["P", "1a", 0.3911, 0.6506, 0.6555], ["P", "1a", 0.8098, 0.9665, 0.4295], ["O", "1a", 0.2112, 0.6411, 0.4251], ["O", "1a", 0.2132, 0.5123, 0.7303], ["O", "1a", 0.3527, 0.3189, 0.064], ["O", "1a", 0.5036, 0.8876, 0.8157], ["O", "1a", 0.5965, 0.0818, 0.4408], ["O", "1a", 0.6054, 0.5406, 0.6436], ["O", "1a", 0.6696, 0.7254, 0.2754], ["O", "1a", 0.8249, 0.3502, 0.0138], ["O", "1a", 0.9751, 0.0839, 0.3334], ["O", "1a", 0.9912, 0.9746, 0.6555]], "relaxed_in": "r²SCAN", "starting_structure": "a guess, made by putting other elements into another crystal's structure, and relaxing or resizing it with learned potentials"}, "ground_state": {"method": "r²SCAN", "program": "our DFT code", "energy_above_hull_meV_per_atom": 5, "magnetic_order": "none"}, "notes_on_the_results": {"notes": ["VASP then ran DD-RSH-CAM on two of the defect's structures and on the perfect cell, with the atoms held. Those are the states that were stable in r²SCAN or might become so, and the hybrid hasn't tested any other charge. The valence-band top is the perfect cell's highest level, moved by r²SCAN's step from its k-point to the true top, and the gap of 5.1 eV is DD-RSH-CAM's by our DFT code. These values leave out spin–orbit coupling, which narrows the ground state's gap by 0.46 eV. DD-RSH-CAM's share of exact exchange falls from 100% at short range to 23% at long range, which is the inverse of the crystal's electronic permittivity, and is half way between at 0.4 Å.", "As the Fermi level rises through the gap, the defect's charge goes from +2 to +1, then 0. (+2/+1) lies 4.01 eV above the valence-band top and 1.05 eV below the conduction-band bottom. (+1/0) isn't settled: at a charge of 0, a further electron may well be held like the one before it, but this method can't show by how much. It isn't known whether the defect can turn negative.", "Counting from the valence-band top, the study from r²SCAN's energies, in HSE06's gap of 3.7 eV, has (+2/+1) at 2.61 eV; (+1/0) not settled. That puts (+2/+1) 1.11 eV below HSE06's conduction-band bottom. That study's energy at a charge of +1 isn't plain r²SCAN's, whose self-interaction tends to spread a carrier. The trapped electron's energy is taken from its orbital, as calculated in the same structure without that carrier.", "At a charge of +2, it has 5 O at 2.15 to 2.43 Å, where Ag had 5 O at 2.27 to 2.66 Å, and lies 0.3 Å off the site. At a charge of +1, with one unpaired electron and 58% of the atoms' spin on one Bi, it has 5 O at 2.16 to 2.50 Å, where Ag had 5 O at 2.27 to 2.66 Å.", "At a charge of +1, DD-RSH-CAM leaves a force of 0.8 eV/Å, net of any in the perfect cell, on an atom, so that state might gain up to some tenths of an eV by relaxing. With self-interaction taken out, the study in r²SCAN traps an electron 1.11 eV from the conduction-band bottom, at a charge of +1. Methods can differ by half an eV or more on such a carrier, even on one structure."], "on_the_method": {"known_error": "This sort of defect wasn't checked systematically, but donors' levels deeper than 0.1 eV were 0.4 eV from measured ones on average, and anion vacancies' 0.2 eV."}}, "run_times": {"this_property": ["Our DFT code, r²SCAN DFPT permittivity and Born charges with their ground state (16 atoms, 80 k-points, further k-points of its own for the field's response): 28 s on 16 vCPUs (AMD EPYC).", "Our DFT code, RPA@r²SCAN dielectric matrix at one q-point with its ground state (16 atoms, 4 k-points, 943 empty bands, 150 eV screening cutoff): 30 s on 16 vCPUs (AMD EPYC).", "Our DFT code, DD-RSH-CAM single point (16 atoms, 48 k-points): 2.3 min on 16 vCPUs (AMD EPYC).", "Our DFT code, DD-RSH-CAM's screened stand-in single point with band energies (16 atoms, 48 k-points, bands at 3 k-points): 3.4 min on 16 vCPUs (AMD EPYC).", "Our DFT code, r²SCAN single point (16 atoms, 48 k-points): 19 s on 4 vCPUs (AMD EPYC).", "Our DFT code, HSE06 single point with band energies (16 atoms, 48 k-points, bands at 3 k-points): 3.0 min on 16 vCPUs (AMD EPYC).", "Our DFT code, r²SCAN single point with band energies (16 atoms, 100 k-points, bands at 4 k-points): 12 s on 16 vCPUs (AMD EPYC).", "Our DFT code, r²SCAN DFPT Γ-point phonons, permittivity and Born charges with their ground state (16 atoms, 80 k-points, further k-points of its own for the field's response): 92 s on 16 vCPUs (AMD EPYC).", "pydefect, finite-size charge corrections, 20 runs: 3 to 5 s each on 4 vCPUs (AMD EPYC), summing to 67 s.", "Its runs, timed or not, include those on the perfect crystal, and the semilocal search for the defect's structures."]}}